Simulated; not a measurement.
{"series": "Se on N's site in different crystals", "what_changes": "the host, in order of its band gap", "about": "These values are gathered from the members' own records, and the series may have further members that aren't given here. A pair of members is compared in the methods that have both. The methods disagree on it if two put it in opposite orders, each by more than any stated margin, and it's otherwise too close to tell if one is within that margin. Signs are counted likewise. A percentage is null where the mean size is within the margin. Agreement between methods doesn't show that they're right.", "quantities": [{"quantity": "the donor level, at which it stops being positive, in eV below the conduction-band bottom", "methods_and_checks": ["Each member is one guest atom in a supercell at one k-point, corrected for the cell's size, and usually by a larger cell in r²SCAN, which in narrow gaps has four. With VASP its structures were searched for in PBEsol and relaxed in r²SCAN, with rVV10 where that is named. The hybrids HSE06 and DD-RSH-CAM, in our DFT code, start mainly from those and from each other's, and r²SCAN's levels are set against HSE06's band edges, so the three aren't independent. Spin–orbit coupling is left out. Where an element has several sites, members may be on different ones. A value that isn't settled is left out, and the members' own records have further doubts. On 104 measured levels r²SCAN was 14% of the gap off on average, which passed our mark. It missed on 3d metals on a site and in Ge. On 105 measured levels HSE06 was 13% of the gap off on average, which passed our mark. It missed on 3d metals on a site, on interstitials and in Ge. On 98 measured levels DD-RSH-CAM was 16% of the gap off on average, which passed our mark. It missed on 3d metals on a site, on interstitials, in Ge, on single acceptors, on interstitial hydrogen and on 3d metals. The tests of the method as it's run here weren't blind: the calculation, and our rules for which values count, were refined after results on those cases had been seen, though nothing was fitted to them. In earlier blind tests against measurement, all three passed our mark on hydrogen and missed it on single donors, and r²SCAN passed it on 3d metals and missed it on single acceptors. A level in the gap is never negative, so the tally of signs says nothing here."], "members": [{"member": "InN (P6_3mc)", "note": "A hydrogen-like model gives it in each method.", "r²SCAN": 0.01, "HSE06": 0.0, "DD-RSH-CAM": 0.0}, {"member": "Ta3N5 (Cmcm)", "note": "A hydrogen-like model gives it in each method.", "r²SCAN": 0.0, "HSE06": 0.0, "DD-RSH-CAM": 0.0}, {"member": "GaN (P6_3mc)", "note": "A hydrogen-like model gives it in each method.", "r²SCAN": 0.03, "HSE06": 0.03, "DD-RSH-CAM": 0.03}, {"member": "YAl3N4 (Cm)", "note": "A spread carrier makes it less sure in DD-RSH-CAM. It isn't settled in r²SCAN and HSE06. It was also given starting structures that our other runs suggested, which other members may have lacked.", "DD-RSH-CAM": 0.2}, {"member": "InAl7N8 (Cm)", "note": "A hydrogen-like model gives it in HSE06 and DD-RSH-CAM. It isn't settled in r²SCAN.", "HSE06": 0.05, "DD-RSH-CAM": 0.05}, {"member": "GaAl7N8 (Cm)", "note": "It isn't settled in r²SCAN.", "HSE06": 0.31, "DD-RSH-CAM": 0.47}, {"member": "ScAl7N8 (Cm)", "note": "It rests on a trapped carrier's orbital in r²SCAN. It isn't settled in HSE06 and DD-RSH-CAM.", "r²SCAN": 0.45}, {"member": "BN (P6_3/mmc)", "r²SCAN+rVV10": 1.74, "HSE06": 1.63, "DD-RSH-CAM": 2.0}, {"member": "AlN (P6_3mc)", "note": "A spread carrier makes it less sure in HSE06 and DD-RSH-CAM. It isn't settled in r²SCAN.", "HSE06": 0.37, "DD-RSH-CAM": 0.54}, {"member": "Si2CN4 (Aea2)", "r²SCAN": 3.27, "HSE06": 3.21, "DD-RSH-CAM": 3.95}, {"member": "Si3N4 (P6_3/m)", "note": "It is (+1/−1) in each method.", "r²SCAN": 1.97, "HSE06": 2.04, "DD-RSH-CAM": 2.38}, {"member": "BN (F-43m)", "note": "A hydrogen-like model gives it in r²SCAN and HSE06. It isn't settled in DD-RSH-CAM.", "r²SCAN": 0.11, "HSE06": 0.11}, {"member": "Si3N4 (P31c)", "note": "It is (+1/−1) in each method.", "r²SCAN": 1.88, "HSE06": 1.99, "DD-RSH-CAM": 2.41}, {"member": "Si2ON2 (Cmc2_1)", "note": "It is (+1/−1) in each method.", "r²SCAN": 2.27, "HSE06": 2.37, "DD-RSH-CAM": 2.82}], "agreement": {"margin": 0.05, "all methods": {"on_each_member's_sign": {"agree": 8, "disagree": 0, "too_close_to_tell": 4}, "on_each_pair's_order": {"agree": 55, "disagree": 0, "too_close_to_tell": 7}}, "DD-RSH-CAM against HSE06": {"on_each_member's_sign": {"agree": 7, "disagree": 0, "too_close_to_tell": 4}, "on_each_pair's_order": {"agree": 48, "disagree": 0, "too_close_to_tell": 7}, "mean_difference": 0.241, "mean_absolute_difference_as_percent_of_the_mean_size": 22.1, "mean_absolute_difference_in_changes_between_members_as_percent_of_their_mean_size": 20.9}, "r²SCAN against HSE06": {"on_each_member's_sign": {"agree": 5, "disagree": 0, "too_close_to_tell": 3}, "on_each_pair's_order": {"agree": 24, "disagree": 0, "too_close_to_tell": 4}, "mean_difference": -0.0263, "mean_absolute_difference_as_percent_of_the_mean_size": 3.6, "mean_absolute_difference_in_changes_between_members_as_percent_of_their_mean_size": 4.6}}}, {"quantity": "the acceptor level, at which it turns negative, in eV above the valence-band top", "methods_and_checks": ["Each member is one guest atom in a supercell at one k-point, corrected for the cell's size, and usually by a larger cell in r²SCAN, which in narrow gaps has four. With VASP its structures were searched for in PBEsol and relaxed in r²SCAN, with rVV10 where that is named. The hybrids HSE06 and DD-RSH-CAM, in our DFT code, start mainly from those and from each other's, and r²SCAN's levels are set against HSE06's band edges, so the three aren't independent. Spin–orbit coupling is left out. Where an element has several sites, members may be on different ones. A value that isn't settled is left out, and the members' own records have further doubts. On 104 measured levels r²SCAN was 14% of the gap off on average, which passed our mark. It missed on 3d metals on a site and in Ge. On 105 measured levels HSE06 was 13% of the gap off on average, which passed our mark. It missed on 3d metals on a site, on interstitials and in Ge. On 98 measured levels DD-RSH-CAM was 16% of the gap off on average, which passed our mark. It missed on 3d metals on a site, on interstitials, in Ge, on single acceptors, on interstitial hydrogen and on 3d metals. The tests of the method as it's run here weren't blind: the calculation, and our rules for which values count, were refined after results on those cases had been seen, though nothing was fitted to them. In earlier blind tests against measurement, all three passed our mark on hydrogen and missed it on single donors, and r²SCAN passed it on 3d metals and missed it on single acceptors. A level in the gap is never negative, so the tally of signs says nothing here."], "members": [{"member": "InN (P6_3mc)", "note": "None is counted, though there may be one, in each method."}, {"member": "Ta3N5 (Cmcm)", "note": "None is counted, though there may be one, in each method."}, {"member": "GaN (P6_3mc)", "note": "None is counted, though there may be one, in each method."}, {"member": "YAl3N4 (Cm)", "note": "A spread carrier makes it less sure in DD-RSH-CAM. None is counted, though there may be one, in r²SCAN and HSE06. It was also given starting structures that our other runs suggested, which other members may have lacked.", "DD-RSH-CAM": 4.14}, {"member": "InAl7N8 (Cm)", "note": "None is counted, though there may be one, in each method."}, {"member": "GaAl7N8 (Cm)", "note": "None is counted, though there may be one, in r²SCAN.", "HSE06": 5.19, "DD-RSH-CAM": 5.87}, {"member": "ScAl7N8 (Cm)", "note": "None is counted, though there may be one, in each method."}, {"member": "BN (P6_3/mmc)", "r²SCAN+rVV10": 4.29, "HSE06": 4.34, "DD-RSH-CAM": 5.2}, {"member": "AlN (P6_3mc)", "note": "None was found in HSE06. None is counted, though there may be one, in r²SCAN and DD-RSH-CAM."}, {"member": "Si2CN4 (Aea2)", "r²SCAN": 3.63, "HSE06": 3.63, "DD-RSH-CAM": 4.57}, {"member": "Si3N4 (P6_3/m)", "note": "It is (+1/−1) in each method.", "r²SCAN": 3.79, "HSE06": 3.73, "DD-RSH-CAM": 4.49}, {"member": "BN (F-43m)", "note": "None is counted, though there may be one, in r²SCAN and HSE06. It isn't settled in DD-RSH-CAM."}, {"member": "Si3N4 (P31c)", "note": "It is (+1/−1) in each method.", "r²SCAN": 4.25, "HSE06": 4.14, "DD-RSH-CAM": 4.85}, {"member": "Si2ON2 (Cmc2_1)", "note": "It is (+1/−1) in each method.", "r²SCAN": 4.34, "HSE06": 4.23, "DD-RSH-CAM": 5.31}], "agreement": {"margin": 0.05, "all methods": {"on_each_member's_sign": {"agree": 6, "disagree": 0}, "on_each_pair's_order": {"agree": 13, "disagree": 2}}, "HSE06 against DD-RSH-CAM": {"on_each_member's_sign": {"agree": 6, "disagree": 0}, "on_each_pair's_order": {"agree": 13, "disagree": 2}, "mean_difference": -0.838, "mean_absolute_difference_as_percent_of_the_mean_size": 16.6, "mean_absolute_difference_in_changes_between_members_as_percent_of_their_mean_size": 29.5}, "r²SCAN against DD-RSH-CAM": {"on_each_member's_sign": {"agree": 4, "disagree": 0}, "on_each_pair's_order": {"agree": 5, "disagree": 1}, "mean_difference": -0.802, "mean_absolute_difference_as_percent_of_the_mean_size": 16.7, "mean_absolute_difference_in_changes_between_members_as_percent_of_their_mean_size": 49.3}}}, {"quantity": "formation energy from the elements at 0 K, with the Fermi level in mid-gap, in eV", "methods_and_checks": ["The guest comes from its element at 0 K, and any atom that it replaces returns to its own, so no compound limits their chemical potentials. The Fermi level is in the middle of HSE06's gap, and each method has its own lowest charge there. The elements have r²SCAN's structures and magnetic orders in each method, but for weak moments and moves worth under 0.05 eV, and any change that r²SCAN found in a larger supercell is added in each. Unless it's noted otherwise, the r²SCAN and rev-vdW-DF2 values are VASP's, shifted by our DFT code's difference from it on single points in r²SCAN. The HSE06 value comes from the same code and supercells as its levels, with no dispersion forces. The rev-vdW-DF2 value comes from single points in VASP on r²SCAN's structures and spins, at each charge within 0.5 eV of the lowest in r²SCAN. HSE06's and rev-vdW-DF2's formation energies haven't been checked against measurements."], "members": [{"member": "InN (P6_3mc)", "r²SCAN": -1.21, "HSE06": -1.47, "rev-vdW-DF2": -0.89}, {"member": "Ta3N5 (Cmcm)", "r²SCAN": 1.88, "HSE06": 1.59, "rev-vdW-DF2": 1.88}, {"member": "GaN (P6_3mc)", "note": "The shift of VASP's values is 0.20 eV downwards.", "r²SCAN": 1.81, "HSE06": 1.64, "rev-vdW-DF2": 2.03}, {"member": "YAl3N4 (Cm)", "note": "It was also given starting structures that our other runs suggested, which other members may have lacked.", "r²SCAN": -0.5, "HSE06": -0.78, "rev-vdW-DF2": -0.03}, {"member": "InAl7N8 (Cm)", "r²SCAN": 2.05, "HSE06": 1.81, "rev-vdW-DF2": 2.35}, {"member": "Al7BN8 (Cm)", "r²SCAN": 3.54, "HSE06": 3.25, "rev-vdW-DF2": 3.74}, {"member": "GaAl7N8 (Cm)", "r²SCAN": 3.65, "HSE06": 3.45, "rev-vdW-DF2": 3.84}, {"member": "ScAl7N8 (Cm)", "r²SCAN": 2.32, "HSE06": 2.05, "rev-vdW-DF2": 2.64}, {"member": "BN (P6_3/mmc)", "r²SCAN+rVV10": 6.36, "HSE06": 6.34, "rev-vdW-DF2": 6.36}, {"member": "AlN (P6_3mc)", "r²SCAN": 3.92, "HSE06": 3.67, "rev-vdW-DF2": 4.11}, {"member": "Si2CN4 (Aea2)", "r²SCAN": 3.07, "HSE06": 3.1, "rev-vdW-DF2": 3.04}, {"member": "Si3N4 (P6_3/m)", "r²SCAN": 6.0, "HSE06": 5.8, "rev-vdW-DF2": 6.15}, {"member": "BN (F-43m)", "note": "The shift of VASP's values is 0.23 eV downwards.", "r²SCAN": 9.33, "HSE06": 9.01, "rev-vdW-DF2": 9.36}, {"member": "Si3N4 (P31c)", "r²SCAN": 5.7, "HSE06": 5.48, "rev-vdW-DF2": 5.71}, {"member": "Si2ON2 (Cmc2_1)", "r²SCAN": 4.98, "HSE06": 4.93, "rev-vdW-DF2": 4.79}], "agreement": {"margin": 0.1, "all methods": {"on_each_member's_sign": {"agree": 14, "disagree": 0, "too_close_to_tell": 1}, "on_each_pair's_order": {"agree": 103, "disagree": 0, "too_close_to_tell": 2}}, "rev-vdW-DF2 against HSE06": {"on_each_member's_sign": {"agree": 14, "disagree": 0, "too_close_to_tell": 1}, "on_each_pair's_order": {"agree": 103, "disagree": 0, "too_close_to_tell": 2}, "mean_difference": 0.347, "mean_absolute_difference_as_percent_of_the_mean_size": 10.3, "mean_absolute_difference_in_changes_between_members_as_percent_of_their_mean_size": 9.1}, "r²SCAN against HSE06": {"on_each_member's_sign": {"agree": 14, "disagree": 0}, "on_each_pair's_order": {"agree": 90, "disagree": 0, "too_close_to_tell": 1}, "mean_difference": 0.215, "mean_absolute_difference_as_percent_of_the_mean_size": 6.4, "mean_absolute_difference_in_changes_between_members_as_percent_of_their_mean_size": 3.3}}}]}